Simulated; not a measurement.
{"formula": "BaLaCuTe3", "space_group": "Cmcm", "property": "orbital make-up of the electronic states", "method": {"name": "r²SCAN+rVV10, with Löwdin's projections of the states", "program": "our DFT code", "known_error": "In our tests on 61 crystals, our DFT code and VASP agreed within 0.05 eV on a centre and 1 point on a share nine times in ten, but another choice of orbitals often changes a share by 10 to 60% of itself, and typically moves a centre by 0.1 eV, or by 0.3 for an early metal's d and 0.7 for a metal's p."}, "notes": ["Our DFT code projects the states on free atoms' orbitals, made orthogonal by Löwdin's method, and our own script averages over energy, so counts and shares are approximate.", "A shell's centre is the mean energy of the middle 80% of its filled states, over all its element's atoms, and its marks are the means around their 10% and 90% points. Its count includes its share of the bonds, so a formally empty shell has one too.", "Energies are from the valence-band top, and states are counted down to −12 eV, or −17 for Ba 5p, La 5d, Te 5s and Te 5p. A shell may have gaps between its marks, so its centre is a mean and needn't be a level. Weight in a distant band can pull a mark far out, and the centre too.", "The shares of the highest filled and the lowest empty state are means over any states that are degenerate with them. Those within 0.3 eV can differ, since a flatter band nearby can outweigh that state.", "The rest of the states lies in shells that aren't named, such as most elements' outer s, or in no orbital, as between the atoms. Most metals' empty p shells aren't projected on, so their neighbours' counts and shares take in part of that weight.", "The empty d shell of Ba is projected on for the shares, and not for the counts.", "The d shells of Ba and La are wide enough to take in part of the neighbours' states, so their weight in the filled states can be too high.", "The f shell of La is empty in the free atom, so its count is mixed in from other states, and its weight in the filled states depends much on the projection.", "These states are calculated without spin–orbit coupling, which would split Ba 5p and Te 5p.", "The remaining notes are on the crystal's structure and ground state.", "A measured crystal that otherwise matches it is reported with a distortion to a lower symmetry, which the calculated one lacks.", "r²SCAN+rVV10 puts Cu's and Ag's filled d levels too high, so such a compound's gap is typically 0.6 to 1.1 eV too narrow, and can close.", "With spin–orbit coupling a gap in r²SCAN+rVV10 is usually too narrow, so it needn't be nearer the real one than the gap without."], "structure": {"cell": {"a": 4.524, "b": 14.792, "c": 11.868}, "sites": [["Ba", "4c", 0, 0.2527, 0.25], ["La", "4a", 0, 0, 0], ["Cu", "4c", 0, 0.5336, 0.25], ["Te", "4c", 0, 0.9303, 0.25], ["Te", "8f", 0, 0.3582, 0.5721]], "relaxed_in": "r²SCAN+rVV10", "starting_structure": "a calculated one from the Open Quantum Materials Database"}, "values": {"filled_shells": {"Ba 5p": {"electrons_per_atom": 6.0, "centre_eV": -13.41, "lower_mark_eV": -13.6, "upper_mark_eV": -12.9}, "La 5d": {"electrons_per_atom": 2.0, "centre_eV": null, "lower_mark_eV": null, "upper_mark_eV": -0.9}, "La 4f": {"electrons_per_atom": 0.2, "centre_eV": -1.22, "lower_mark_eV": -3.8, "upper_mark_eV": -0.3}, "Cu 3d": {"electrons_per_atom": 9.8, "centre_eV": -1.85, "lower_mark_eV": -2.8, "upper_mark_eV": -0.8}, "Te 5s": {"electrons_per_atom": 1.8, "centre_eV": -10.52, "lower_mark_eV": -11.2, "upper_mark_eV": -9.4}, "Te 5p": {"electrons_per_atom": 4.9, "centre_eV": -2.16, "lower_mark_eV": -3.6, "upper_mark_eV": -0.7}}, "shares_within_0.3_eV_of_the_valence_band_top_percent": {"Te 5p": 62, "Cu 3d": 26, "La 4f": 5, "La 5d": 3, "Ba 5d": 2, "the rest": 2}, "shares_within_0.3_eV_of_the_conduction_band_bottom_percent": {"La 5d": 53, "Ba 5d": 30, "Te 5p": 6, "Cu 3d": 3, "La 4f": 2, "the rest": 6}, "shares_of_the_highest_filled_state_percent": {"Te 5p": 68, "Cu 3d": 24, "La 4f": 6, "the rest": 1}, "shares_of_the_lowest_empty_state_percent": {"La 5d": 52, "Ba 5d": 32, "Te 5p": 5, "Cu 3d": 5, "the rest": 6}}, "ground_state": {"method": "r²SCAN+rVV10", "program": "our DFT code", "energy_above_hull_meV_per_atom": 0, "magnetic_order": "none"}, "notes_on_the_results": {"notes": ["Part of La 5d lies far down, among the s bands, which pull its lower mark down to −9.3 eV, and can pull its centre too, which comes out at −2.86 eV, so neither is given as a value.", "The highest energy at which Ba 5p holds most of the states is −13.22 eV, and the next band begins 1.80 eV above that."]}, "run_times": {"this_property": ["Our DFT code, r²SCAN+rVV10 single point with density of states, 2 runs (12 atoms, 147 k-points, 845-point k-mesh for the density of states): 57 to 75 s each on 16 vCPUs (AMD EPYC).", "Of these, the runs added for the analysis of the shells (methods run: r²SCAN+rVV10) used 20 vCPU-minutes.", "Of these, the runs added for the analysis of the band edges (methods run: r²SCAN+rVV10) used 15 vCPU-minutes.", "A calculation may also rest on runs that weren't added for it."]}}